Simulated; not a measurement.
{"formula": "Rb2HgBr", "space_group": "Cmcm", "property": "Bader charges", "method": {"name": "r²SCAN+rVV10, with Bader's analysis of the density", "program": "our DFT code", "known_error": "In our tests on over 100 crystals, our DFT code's and VASP's mean charges of an element differed by 0.01 e in the median, and by about 0.3 e at most, in perchlorates, where our DFT code's match a calculation with all the electrons."}, "notes": ["Sites are numbered by element in the order of the structure's list, and are given only where an element's atoms differ by 0.05 e or more.", "A Bader charge is not an oxidation state: in a salt it's usually smaller, and in an alloy it also counts how the atoms share the space.", "Our own script averages the atoms' charges, and gives any maximum of the density on a bond between two like atoms of a non-metal or metalloid to those atoms.", "Electrons between the atoms, as in an electride, count as an atom's unless the density has a maximum there.", "The values leave out spin–orbit coupling."], "structure": {"cell": {"a": 4.925, "b": 27.71, "c": 4.915}, "sites": [["Rb", "4c", 0, 0.0702, 0.25], ["Rb", "4c", 0, 0.3148, 0.25], ["Hg", "4c", 0, 0.4707, 0.25], ["Br", "4c", 0, 0.1923, 0.25]], "relaxed_in": "r²SCAN+rVV10", "starting_structure": "a calculated one from the Alexandria database"}, "values": {"mean_charges_e": {"Rb": 0.76, "Hg": -0.66, "Br": -0.86}, "charges_of_unlike_sites_e": {"Rb1": 0.69, "Rb2": 0.82}, "mean_basin_volumes_Å3": {"Rb": 33.1, "Hg": 49.3, "Br": 51.2}}, "ground_state": {"method": "r²SCAN+rVV10", "program": "our DFT code", "energy_above_hull_meV_per_atom": 41, "magnetic_order": "none"}, "run_times": {"this_property": ["Our DFT code, r²SCAN+rVV10 single point with Bader charges (8 atoms, 256 k-points): 27 s on 16 vCPUs (Intel Xeon)."]}}